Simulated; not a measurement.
{"formula": "Ba8Rh3F", "space_group": "R-3m", "property": "electric field gradients and quadrupole couplings", "method": {"name": "r²SCAN+rVV10", "program": "dft", "known_error": "In our tests on 74 crystals, 83 quadrupole couplings of various elements lay typically 10% from the measured ones, and within 25% four times in five, though small ones can be far off."}, "caution": "Some of these results are doubtful; see the notes after them.", "values": {"sites": null}, "structure": {"cell": {"a": 8.748, "c": 22.018}, "sites": [["Ba", "6c", 0, 0, 0.2451], ["Ba", "18h", 0.1655, 0.8345, 0.5727], ["Rh", "9d", 0.5, 0, 0.5], ["F", "3b", 0, 0, 0.5]], "relaxed_in": "r²SCAN+rVV10", "starting_structure": "a calculated one from the Alexandria database"}, "ground_state": {"method": "r²SCAN+rVV10", "program": "dft", "energy_above_hull_meV_per_atom": 49, "magnetic_order": "none"}, "notes_on_the_results": {"notes": ["The gradients are for atoms at rest. Vzz is the tensor's principal value of largest size, in 10²¹ V/m², and η its asymmetry. C_Q is the size of eQVzz/h, for ¹³⁷Ba, which has spin 3/2 and Q = +236 mb (Stone, IAEA, INDC(NDS)-0833, 2021). A site's number counts its element's sites in the structure's order. None is given as a value, since a gradient at Ba didn't settle.", "The gradient at Ba1 didn't settle, since its Vzz of about −0.01 changes by 0.06 on a coarser mesh of k-points.", "At Ba2, Vzz = +1.93 at 47° to its shortest bond (to F) and η = 0.58, so ¹³⁷Ba has C_Q = 11.0 MHz and its NQR line at 5.83 MHz.", "Vzz at other sites: Rh −2.91, F −0.28.", "At another element's site that isn't called unsure, a coarser mesh of k-points may change the gradient by up to a quarter, or by 0.04 × 10²¹ V/m² where it is small."]}, "run_times": {"this_property": ["r²SCAN+rVV10 single point with electric field gradients, 2 runs (12 atoms): 18 s (6×6×6 k-mesh) and 23 s (432 k-points) on 16 vCPUs (AMD EPYC)."]}}